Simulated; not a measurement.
{"formula": "C9H13N4NdO9", "space_group": "P-1", "property": "effective masses", "method": {"name": "r²SCAN+rVV10 without spin–orbit coupling or phonons, as the bare bands' conductivity masses, averaged over each edge's carriers at 300 K", "program": "Our DFT code and BoltzTraP2 26.3.1"}, "notes": ["A carrier's mass is the harmonic mean over directions.", "The distance to the next band is the least at one k-point, among the states within 0.1 eV of the edge.", "Real 4f levels, which are left out, can lie within the gap, and then take the place of a band edge.", "Values are capped at 50 mₑ. A heavier mass is only rough, and the interpolation's noise can make it far too light.", "Coordinates of k are in the reciprocal axes of the conventional cell.", "The remaining notes are on the crystal's structure and ground state.", "Nd is calculated as trivalent, with its 4f electrons held in the core, so their moment and levels are left out. Its PAW file is pslibrary's, regenerated with an added f projector that was set by agreement with VASP.", "The gap in r²SCAN+rVV10 is usually too narrow, but the 4f levels that are left out, above all Pr's and Tb's, can really lie inside a wide gap, and make the real one narrower still."], "caution": "Some of these results are doubtful; see the notes after them.", "structure": {"cell": {"a": 7.811, "b": 9.681, "c": 10.36, "alpha": 117.75, "beta": 106.97, "gamma": 94.97}, "sites": [["Nd", "2i", 0.2159, 0.2064, 0.3091], ["C", "2i", 0.0095, 0.5843, 0.2731], ["C", "2i", 0.0179, 0.1968, 0.9519], ["C", "2i", 0.0516, 0.7011, 0.2365], ["C", "2i", 0.0616, 0.3144, 0.9036], ["C", "2i", 0.1365, 0.5963, 0.4189], ["C", "2i", 0.1484, 0.5448, 0.8265], ["C", "2i", 0.2192, 0.4432, 0.0028], ["C", "2i", 0.265, 0.558, 0.9646], ["C", "2i", 0.4306, 0.6917, 0.0719], ["O", "2i", 0.0767, 0.1197, 0.4517], ["O", "2i", 0.1342, 0.9125, 0.1294], ["O", "2i", 0.1258, 0.8732, 0.8256], ["O", "2i", 0.1365, 0.2145, 0.0743], ["O", "2i", 0.1559, 0.4688, 0.4188], ["O", "2i", 0.2185, 0.7379, 0.5367], ["O", "2i", 0.4504, 0.3894, 0.5815], ["O", "2i", 0.4498, 0.0851, 0.4129], ["O", "2i", 0.4985, 0.2722, 0.2571], ["N", "2i", 0.3309, 0.1453, 0.7233], ["N", "2i", 0.3434, 0.1061, 0.8301], ["N", "2i", 0.4723, 0.2721, 0.7811], ["N", "2i", 0.4912, 0.2058, 0.9604], ["H", "2i", 0.0367, 0.8491, 0.538], ["H", "2i", 0.1491, 0.1194, 0.5471], ["H", "2i", 0.1733, 0.8025, 0.3153], ["H", "2i", 0.1769, 0.6354, 0.7967], ["H", "2i", 0.1565, 0.9092, 0.9362], ["H", "2i", 0.2068, 0.957, 0.8227], ["H", "2i", 0.3061, 0.4529, 0.1109], ["H", "2i", 0.3827, 0.7343, 0.6793], ["H", "2i", 0.4491, 0.5028, 0.6367], ["H", "2i", 0.4412, 0.9711, 0.3552], ["H", "2i", 0.4219, 0.8594, 0.5577], ["H", "2i", 0.4657, 0.3509, 0.6569], ["H", "2i", 0.4972, 0.2383, 0.1505]], "relaxed_in": "r²SCAN+rVV10", "starting_structure": "a measured one from the Crystallography Open Database"}, "values": {"electron_mass_mₑ": 9.3, "electron_masses_by_direction_mₑ": {"along a": 3.3, "at 7° from b": "over 50", "at 5° from the normal to the ab plane": "over 50"}, "electron_density_of_states_mass_mₑ": 9.7, "effective_density_of_conduction_states_at_300_K_per_cm3": 7.6e+20, "conduction_bottom_at": "zone-boundary point k = (0.5, 0, 0)", "distance_to_the_next_conduction_band_eV": 0.21, "hole_mass_mₑ": 4.2, "hole_masses_by_direction_mₑ": {"along a": 1.4, "at 17° from c": "over 50", "at 3° from the normal to the ac plane": "over 50"}, "hole_density_of_states_mass_mₑ": 7.3, "effective_density_of_valence_states_at_300_K_per_cm3": 5e+20, "valence_top_at": "zone-boundary point k = (0, 0, 0.5)", "distance_to_the_next_valence_band_eV": 0.5}, "ground_state": {"method": "r²SCAN+rVV10", "program": "our DFT code", "energy_above_hull_meV_per_atom": 156, "magnetic_order_without_4f_moments": "none"}, "notes_on_the_results": {"notes": ["Electrons, whose edge lies at the zone-boundary point k = (0.5, 0, 0): 3.26 mₑ along a, 72 at 7° from b and 290 at 5° from the normal to the ab plane, with a harmonic mean of 9.26. Their density-of-states mass, with all bands and valleys, is 9.74 mₑ. At the edge's own wavevector, the next band lies 0.36 eV higher. Among the states within 0.1 eV of the edge, that vertical distance falls to about 0.21 eV.", "Holes, whose edge lies at the zone-boundary point k = (0, 0, 0.5): 1.44 mₑ along a, 94 at 17° from c and 640 at 3° from the normal to the ac plane, with a harmonic mean of 4.25. Their density-of-states mass, with all bands and valleys, is 7.33 mₑ. At the edge's own wavevector, the next band lies 0.72 eV lower. Among the states within 0.1 eV of the edge, that vertical distance falls to about 0.50 eV.", "The remaining notes are on the crystal's structure and ground state.", "Its volume ends 5% smaller than in the measured structure from which it began. The calculation leaves out thermal and zero-point expansion."], "on_the_method": {"known_error": "We have no test on bands as narrow as its electrons' and holes', whose masses depend strongly on the functional, and whose real carriers often hop as small polarons."}}, "run_times": {"this_property": ["Our DFT code, r²SCAN+rVV10 single point with band energies, 6 runs (72 atoms, 18 k-points): from 12 s (bands at 1 k-point) to 82 s (bands at 320 k-points) on 16 vCPUs (AMD EPYC), summing to 4.7 min.", "BoltzTraP2, band interpolation and Boltzmann transport (72 atoms, 6 bands, 368 irreducible k-points): 6 s on 4 vCPUs (AMD EPYC).", "Together these used 75 vCPU-minutes."]}}